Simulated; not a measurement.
{"formula": "NaLuZn2F8", "space_group": "I422", "property": "Bader charges", "method": {"name": "r²SCAN, with Bader's analysis of the density", "program": "our DFT code", "known_error": "In our tests on over 100 crystals, our DFT code's and VASP's mean charges of an element differed by 0.01 e in the median, and by about 0.3 e at most, in perchlorates, where our DFT code's match a calculation with all the electrons."}, "notes": ["A Bader charge is not an oxidation state: in a salt it's usually smaller, and in an alloy it also counts how the atoms share the space.", "Our own script averages the atoms' charges, and gives any maximum of the density on a bond between two like atoms of a non-metal or metalloid to those atoms.", "The remaining notes are on the crystal's structure and ground state.", "The gap of a halide in r²SCAN is typically 25 to 35% too narrow, by our tests."], "structure": {"cell": {"a": 5.287, "c": 10.309}, "sites": [["Na", "2a", 0, 0, 0], ["Lu", "2b", 0, 0, 0.5], ["Zn", "4d", 0, 0.5, 0.25], ["F", "16k", 0.1828, 0.2952, 0.6227]], "relaxed_in": "r²SCAN", "starting_structure": "a calculated one, made by putting other elements into a structure from the Materials Project or the Crystallography Open Database and relaxing it with the learned potential PET-OMat"}, "values": {"mean_charges_e": {"Na": 0.91, "Lu": 2.38, "Zn": 1.52, "F": -0.79}, "mean_basin_volumes_Å3": {"Na": 7.7, "Lu": 11.1, "Zn": 9.5, "F": 13.3}}, "ground_state": {"method": "r²SCAN", "program": "our DFT code", "energy_above_hull_meV_per_atom": 48, "magnetic_order": "none"}, "run_times": {"this_property": ["Our DFT code, r²SCAN single point with Bader charges (12 atoms, 245 k-points): 19 s on 4 vCPUs (Intel Xeon)."]}}